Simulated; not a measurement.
{"formula": "Sc3MnFe8", "space_group": "R3m", "property": "magnetic ground state among collinear orders", "method": {"name": "r²SCAN", "program": "dft", "known_error": "On metals of V to Ni other than oxides and halides in our tests, it told rightly whether a magnet has a net moment or is an antiferromagnet in 82 of 96, made strong magnets' net moments 14% too large on average, and gave moments to 13 of 22 that have no magnetic order. Its competing phases and elements may have used any of our builds. Put on one zero, their energies agreed within 0.13 meV per atom in nine of ten, but about one magnetic run in fifty ended in another state."}, "notes": ["The moments are spins alone, and a site's is that within a sphere whose radius is about 0.4 of its atom's shortest bond.", "A label such as Sc1 counts that element's sites, in the structure's order.", "Moments that are too large can reverse the polarisation's sign, as they do in iron.", "r²SCAN puts the magnetic metals Cr, Fe and Co too low in energy beside many of their compounds, so one that has been made can seem unstable, most of all where that element is among its competing phases.", "In our tests r²SCAN made most magnetic metals' net moments too large, a few by over half. A weak moment can be several times too large, and even a large one may not be real."], "caution": "Some of these results are doubtful; see the notes after them.", "structure": {"cell": {"a": 4.944, "c": 24.25}, "sites": [["Sc", "3a", 0, 0, 0], ["Sc", "3a", 0, 0, 0.1272], ["Sc", "3a", 0, 0, 0.5056], ["Mn", "3a", 0, 0, 0.6284], ["Fe", "3a", 0, 0, 0.3149], ["Fe", "3a", 0, 0, 0.8151], ["Fe", "9b", 0.1675, 0.8325, 0.3974], ["Fe", "9b", 0.1663, 0.8337, 0.8992]], "relaxed_in": "r²SCAN", "starting_structure": "a calculated one from the Alexandria database"}, "values": {"magnetic_order": "ferrimagnetic", "kind_of_order_is_decided_in_this_method": true, "net_moment_μB_per_formula_unit": 19.51, "magnetisation_T": 1.33, "site_moments_μB": {"Sc1": -0.61, "Sc2": -0.71, "Sc3": -0.63, "Mn": 3.79, "Fe1": 2.57, "Fe2": 2.52, "Fe3": 2.51, "Fe4": 2.55}, "spin_polarisation_at_fermi_level_percent": -65, "list_of_orders": [{"order": "parallel spins on Mn, Fe1, Fe2, Fe3 and Fe4 with Sc1, Sc2 and Sc3 opposed", "energy_meV_per_magnetic_atom": 0}, {"order": "Fe opposed to Mn (spins opposed in none of the Fe1–Fe4 pairs at 2.46 Å, none of the Fe1–Fe3 pairs at 2.46 Å, none of the Fe2–Fe4 pairs at 2.49 Å, none of the Fe2–Fe3 pairs at 2.49 Å and all of the Fe3–Mn pairs at 2.86 Å)", "energy_meV_per_magnetic_atom": 18.7}, {"order": "spins opposed in all of the Fe1–Fe4 pairs at 2.46 Å, none of the Fe1–Fe3 pairs at 2.46 Å, none of the Fe2–Fe4 pairs at 2.49 Å, none of the Fe2–Fe3 pairs at 2.49 Å and none of the Fe3–Mn pairs at 2.86 Å", "energy_meV_per_magnetic_atom": 23}]}, "ground_state": {"method": "r²SCAN", "program": "dft", "energy_above_hull_meV_per_atom": 37}, "notes_on_the_results": {"notes": ["By their coarse meshes of k-points, the list's energies can be several meV off.", "The polarisation is averaged over about 0.1 eV, and is negative since it favours the minority spin.", "This is the lowest state found from 35 collinear starts. The list's distances and energies, per Mn or Fe atom, are from rougher runs with fewer k-points, on the structure relaxed from parallel spins. With the two compared states relaxed and with the full k-points, the best other state whose large spins aren't parallel lies 15.9 meV per Mn or Fe atom higher. The list leaves out further states, from +31 up."]}}